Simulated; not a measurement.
{"formula": "Zr3FeN", "space_group": "Cmcm", "property": "electric field gradients and quadrupole couplings", "method": {"name": "r²SCAN", "program": "dft", "known_error": "In our tests on 74 crystals, none a known magnet or with a U, 83 quadrupole couplings lay typically 10% from the measured ones, but small ones can be far off, and in four salts with nearly degenerate d orbitals Fe's Mössbauer splittings were mostly 1.6 to 3 times too large."}, "notes": ["The gradients are for atoms at rest. Vzz is the tensor's principal value of largest size. A coupling is the size of eQVzz/h, for the isotope's tabulated quadrupole moment Q (Stone, IAEA, INDC(NDS)-0833, 2021). A site's number counts its element's sites in the structure's order.", "The gradients are those of the magnetic state, whose order, uneven filling of the orbitals or slight distortion can give a site a gradient or an asymmetry that the structure's symmetry forbids. Where it makes a site's atoms differ, the largest is given. An NQR line leaves out the hyperfine field of that order, which would split it.", "The remaining notes are on the crystal's structure and ground state.", "r²SCAN can give a metal moments that are too large, or that the real one lacks, and can choose the wrong order."], "caution": "Some of these results are doubtful; see the notes after them.", "structure": {"cell": {"a": 3.324, "b": 11.35, "c": 8.693}, "sites": [["Zr", "4c", 0, 0.0616, 0.25], ["Zr", "8f", 0, 0.3678, 0.0606], ["Fe", "4c", 0, 0.7427, 0.25], ["N", "4a", 0, 0, 0]], "relaxed_in": "r²SCAN", "starting_structure": "a calculated one, made by putting other elements into a structure from the Materials Project or the Crystallography Open Database and relaxing it with the learned potential PET-OMat"}, "values": {"sites": {"Zr1": {"Vzz_1e21_V_per_m2": -8.63, "asymmetry": 0.82, "isotope": "91Zr", "quadrupole_coupling_size_MHz": 36.7, "highest_NQR_line_MHz": 10.0}, "Zr2": {"Vzz_1e21_V_per_m2": 5.74, "asymmetry": 0.14, "isotope": "91Zr", "quadrupole_coupling_size_MHz": 24.4, "highest_NQR_line_MHz": 7.3}, "Fe": {"Vzz_1e21_V_per_m2": 3.14, "asymmetry": 0.84}, "N": {"Vzz_1e21_V_per_m2": 0.64, "asymmetry": 0.44, "Vzz_axis": "along a", "isotope": "14N", "quadrupole_coupling_size_MHz": 0.316, "highest_NQR_line_MHz": 0.272}}}, "ground_state": {"method": "r²SCAN", "program": "dft", "energy_above_hull_meV_per_atom": 47, "magnetic_order": "antiferromagnetic"}, "notes_on_the_results": {"notes": ["By Löwdin's projections, N's p orbital along the axis of Vzz holds 1.40 electrons, and the two across it 1.42 each on average. These counts move charge from anions to cations, so they compare only between sites with like neighbours, and to about 0.03 electron. In our tests an imbalance of under 0.2 electron followed the gradient poorly.", "At Zr1, Zr2 and Fe, a coarser mesh of k-points may change the gradient by up to a quarter, or by 0.04 × 10²¹ V/m² where it is small.", "Where the asymmetry is near 1, Vzz's sign and axis say little."]}, "run_times": {"this_property": ["r²SCAN single point with electric field gradients, 2 runs (10 atoms, spin-polarised): 1.8 min (1,176 k-points) and 2.5 min (2,430 k-points) on 16 vCPUs (AMD EPYC).", "r²SCAN single point (10 atoms, 600 k-points, spin-polarised): 62 s on 16 vCPUs (AMD EPYC).", "Together these used 86 vCPU-minutes."]}}